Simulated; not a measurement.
{"formula": "BaAu2Zn5", "space_group": "Immm", "property": "Bader charges", "method": {"name": "r²SCAN, with Bader's analysis of the density", "program": "our DFT code", "known_error": "In our tests on over 100 crystals, our DFT code's and VASP's mean charges of an element differed by 0.01 e in the median, and by about 0.3 e at most, in perchlorates, where our DFT code's match a calculation with all the electrons."}, "notes": ["A Bader charge is not an oxidation state: in a salt it's usually smaller, and in an alloy it also counts how the atoms share the space.", "Our own script averages the atoms' charges, and gives any maximum of the density on a bond between two like atoms of a non-metal or metalloid to those atoms.", "Electrons between the atoms, as in an electride, count as an atom's unless the density has a maximum there.", "The values leave out spin–orbit coupling."], "values": {"mean_charges_e": {"Ba": 1.28, "Au": -1.04, "Zn": 0.16}, "mean_basin_volumes_Å3": {"Ba": 25.8, "Au": 25.8, "Zn": 16.6}}, "structure": {"cell": {"a": 4.299, "b": 7.252, "c": 10.29}, "sites": [["Ba", "2a", 0, 0, 0], ["Au", "4j", 0.5, 0, 0.2551], ["Zn", "2d", 0.5, 0, 0.5], ["Zn", "8l", 0, 0.1794, 0.3599]], "relaxed_in": "r²SCAN", "starting_structure": "a calculated one from the Alexandria database"}, "ground_state": {"method": "r²SCAN", "program": "our DFT code", "energy_above_hull_meV_per_atom": 84, "magnetic_order": "none"}, "run_times": {"this_property": ["Our DFT code, r²SCAN single point with Bader charges (8 atoms, 576 k-points): 29 s on 4 vCPUs (AMD EPYC)."]}}